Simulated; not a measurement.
{"formula": "LaSc3(BO3)4", "space_group": "C2/c", "property": "infrared spectrum", "method": {"name": "r²SCAN, from the harmonic vibrations at Γ and the Born charges", "program": "dft", "known_error": "In our tests of r²SCAN on 200 measured infrared and Raman lines of 41 crystals, half of the frequencies were within 1.6% and nine in ten within 7%, soft ones worst, but no intensity was compared with a measurement."}, "notes": ["By symmetry, the optical modes are 29Ag + 31Bg, seen in Raman spectra alone; and 28Au + 29Bu, seen in infrared spectra alone.", "Only a few kinds of bond are examined in naming a mode's motion, so it may also stretch others.", "The lines are at their harmonic, transverse frequencies. Stability away from Γ wasn't calculated. Intensities are areas, averaged over directions and for a mole of the formula as it's written. A relative one has the largest as 100, and is null where symmetry forbids the line. Brackets give the direction of the field that is absorbed. Only the main shares of the kinetic energy are given.", "The remaining notes are on the crystal's structure and ground state.", "The gap in r²SCAN is typically 20 to 30% too narrow, by our tests."], "caution": "Some of these results are doubtful; see the notes after them.", "structure": {"cell": {"a": 7.732, "b": 9.886, "c": 12.071, "beta": 105.33}, "sites": [["La", "4e", 0, 0.0372, 0.25], ["Sc", "4e", 0, 0.575, 0.25], ["Sc", "8f", 0.0487, 0.2509, 0.5258], ["B", "8f", 0.2014, 0.3056, 0.2258], ["B", "8f", 0.246, 0.025, 0.0002], ["O", "8f", 0.0684, 0.24, 0.1468], ["O", "8f", 0.0994, 0.0922, 0.9334], ["O", "8f", 0.11, 0.4062, 0.9313], ["O", "8f", 0.1634, 0.2716, 0.7061], ["O", "8f", 0.2025, 0.4428, 0.2417], ["O", "8f", 0.245, 0.1145, 0.4934]], "relaxed_in": "r²SCAN", "starting_structure": "a measured one from the Crystallography Open Database"}, "values": {"infrared_active_lines": 57, "strongest_line_cm-1": 1232, "its_intensity_km_per_mol": 4413, "total_intensity_km_per_mol": 22233, "highest_polar_longitudinal_frequency_cm-1": 1426, "lines": [{"frequency_cm-1": 45, "symmetry": "Bu (⊥ b)", "relative_intensity": 2, "raman_active": false, "kinetic_energy": "O 45%, La 33%, Sc 18%"}, {"frequency_cm-1": 46, "symmetry": "Bg", "relative_intensity": null, "raman_active": true, "kinetic_energy": "La 67%, O 24%"}, {"frequency_cm-1": 64, "symmetry": "Ag", "relative_intensity": null, "raman_active": true, "kinetic_energy": "La 76%, O 20%"}, {"frequency_cm-1": 85, "symmetry": "Au (∥ b)", "relative_intensity": 2, "raman_active": false, "kinetic_energy": "La 47%, O 39%"}, {"frequency_cm-1": 86, "symmetry": "Bg", "relative_intensity": null, "raman_active": true, "kinetic_energy": "La 75%"}, {"frequency_cm-1": 95, "symmetry": "Bu (⊥ b)", "relative_intensity": 2, "raman_active": false, "kinetic_energy": "La 38%, O 37%, Sc 19%"}, {"frequency_cm-1": 114, "symmetry": "Ag", "relative_intensity": null, "raman_active": true, "kinetic_energy": "O 49%, Sc 41%"}, {"frequency_cm-1": 115, "symmetry": "Au (∥ b)", "relative_intensity": 0, "raman_active": false, "kinetic_energy": "Sc 52%, O 36%"}, {"frequency_cm-1": 127, "symmetry": "Bu (⊥ b)", "relative_intensity": 3, "raman_active": false, "kinetic_energy": "La 38%, O 31%, Sc 25%"}, {"frequency_cm-1": 133, "symmetry": "Bg", "relative_intensity": null, "raman_active": true, "kinetic_energy": "O 64%, Sc 17%"}, {"frequency_cm-1": 141, "symmetry": "Ag", "relative_intensity": null, "raman_active": true, "kinetic_energy": "O 60%, Sc 30%"}, {"frequency_cm-1": 149, "symmetry": "Au (∥ b)", "relative_intensity": 0, "raman_active": false, "kinetic_energy": "O 65%, Sc 24%"}, {"frequency_cm-1": 155, "symmetry": "Bg", "relative_intensity": null, "raman_active": true, "kinetic_energy": "O 63%, Sc 24%"}, {"frequency_cm-1": 164, "symmetry": "Au (∥ b)", "relative_intensity": 0, "raman_active": false, "kinetic_energy": "O 73%"}, {"frequency_cm-1": 165, "symmetry": "Bg", "relative_intensity": null, "raman_active": true, "kinetic_energy": "O 61%, Sc 23%"}, {"frequency_cm-1": 167, "symmetry": "Ag", "relative_intensity": null, "raman_active": true, "kinetic_energy": "O 64%, Sc 23%"}, {"frequency_cm-1": 169, "symmetry": "Bu (⊥ b)", "relative_intensity": 1, "raman_active": false, "kinetic_energy": "O 67%, Sc 22%"}, {"frequency_cm-1": 175, "symmetry": "Bg", "relative_intensity": null, "raman_active": true, "kinetic_energy": "O 64%, Sc 27%"}, {"frequency_cm-1": 179, "symmetry": "Ag", "relative_intensity": null, "raman_active": true, "kinetic_energy": "O 56%, Sc 32%"}, {"frequency_cm-1": 188, "symmetry": "Ag", "relative_intensity": null, "raman_active": true, "kinetic_energy": "O 67%, Sc 22%"}, {"frequency_cm-1": 190, "symmetry": "Au (∥ b)", "relative_intensity": 0, "raman_active": false, "kinetic_energy": "O 51%, Sc 41%"}, {"frequency_cm-1": 193, "symmetry": "Bg", "relative_intensity": null, "raman_active": true, "kinetic_energy": "O 82%", "motion": "turns BO₃ groups"}, {"frequency_cm-1": 202, "symmetry": "Bu (⊥ b)", "relative_intensity": 2, "raman_active": false, "kinetic_energy": "O 82%"}, {"frequency_cm-1": 206, "symmetry": "Bu (⊥ b)", "relative_intensity": 2, "raman_active": false, "kinetic_energy": "O 49%, Sc 34%"}, {"frequency_cm-1": 213, "symmetry": "Bu (⊥ b)", "relative_intensity": 2, "raman_active": false, "kinetic_energy": "O 66%, Sc 27%"}, {"frequency_cm-1": 226, "symmetry": "Au (∥ b)", "relative_intensity": 5, "raman_active": false, "kinetic_energy": "O 82%"}, {"frequency_cm-1": 229, "symmetry": "Ag", "relative_intensity": null, "raman_active": true, "kinetic_energy": "O 86%", "motion": "shifts BO₃ groups"}, {"frequency_cm-1": 231, "symmetry": "Bg", "relative_intensity": null, "raman_active": true, "kinetic_energy": "O 52%, Sc 34%"}, {"frequency_cm-1": 233, "symmetry": "Au (∥ b)", "relative_intensity": 0, "raman_active": false, "kinetic_energy": "O 81%"}, {"frequency_cm-1": 239, "symmetry": "Ag", "relative_intensity": null, "raman_active": true, "kinetic_energy": "O 75%"}, {"frequency_cm-1": 241, "symmetry": "Bg", "relative_intensity": null, "raman_active": true, "kinetic_energy": "O 74%"}, {"frequency_cm-1": 242, "symmetry": "Bu (⊥ b)", "relative_intensity": 3, "raman_active": false, "kinetic_energy": "O 79%, Sc 17%", "motion": "turns BO₃ groups"}, {"frequency_cm-1": 246, "symmetry": "Bg", "relative_intensity": null, "raman_active": true, "kinetic_energy": "O 54%, Sc 34%"}, {"frequency_cm-1": 259, "symmetry": "Bu (⊥ b)", "relative_intensity": 0, "raman_active": false, "kinetic_energy": "O 70%, Sc 20%", "motion": "turns BO₃ groups"}, {"frequency_cm-1": 265, "symmetry": "Ag", "relative_intensity": null, "raman_active": true, "kinetic_energy": "O 61%, Sc 36%", "motion": "turns BO₃ groups"}, {"frequency_cm-1": 269, "symmetry": "Bg", "relative_intensity": null, "raman_active": true, "kinetic_energy": "O 52%, Sc 45%"}, {"frequency_cm-1": 269, "symmetry": "Au (∥ b)", "relative_intensity": 7, "raman_active": false, "kinetic_energy": "O 80%"}, {"frequency_cm-1": 275, "symmetry": "Bg", "relative_intensity": null, "raman_active": true, "kinetic_energy": "O 71%"}, {"frequency_cm-1": 279, "symmetry": "Bu (⊥ b)", "relative_intensity": 14, "raman_active": false, "kinetic_energy": "O 71%, Sc 20%"}, {"frequency_cm-1": 279, "symmetry": "Ag", "relative_intensity": null, "raman_active": true, "kinetic_energy": "O 53%, Sc 32%", "motion": "shifts BO₃ groups"}, {"frequency_cm-1": 280, "symmetry": "Au (∥ b)", "relative_intensity": 0, "raman_active": false, "kinetic_energy": "O 71%, Sc 24%"}, {"frequency_cm-1": 282, "symmetry": "Bu (⊥ b)", "relative_intensity": 0, "raman_active": false, "kinetic_energy": "O 50%, Sc 37%"}, {"frequency_cm-1": 294, "symmetry": "Ag", "relative_intensity": null, "raman_active": true, "kinetic_energy": "O 67%, Sc 30%"}, {"frequency_cm-1": 298, "symmetry": "Bu (⊥ b)", "relative_intensity": 20, "raman_active": false, "kinetic_energy": "O 62%, Sc 34%"}, {"frequency_cm-1": 301, "symmetry": "Bg", "relative_intensity": null, "raman_active": true, "kinetic_energy": "O 67%, Sc 28%", "motion": "turns BO₃ groups"}, {"frequency_cm-1": 307, "symmetry": "Au (∥ b)", "relative_intensity": 0, "raman_active": false, "kinetic_energy": "O 74%"}, {"frequency_cm-1": 320, "symmetry": "Bg", "relative_intensity": null, "raman_active": true, "kinetic_energy": "Sc 57%, O 40%"}, {"frequency_cm-1": 321, "symmetry": "Ag", "relative_intensity": null, "raman_active": true, "kinetic_energy": "O 78%, Sc 17%", "motion": "turns BO₃ groups"}, {"frequency_cm-1": 330, "symmetry": "Au (∥ b)", "relative_intensity": 1, "raman_active": false, "kinetic_energy": "O 82%", "motion": "turns BO₃ groups"}, {"frequency_cm-1": 332, "symmetry": "Bu (⊥ b)", "relative_intensity": 10, "raman_active": false, "kinetic_energy": "O 69%, Sc 21%", "motion": "stretches Sc–O"}, {"frequency_cm-1": 335, "symmetry": "Bg", "relative_intensity": null, "raman_active": true, "kinetic_energy": "O 68%, Sc 21%", "motion": "stretches Sc–O"}, {"frequency_cm-1": 337, "symmetry": "Ag", "relative_intensity": null, "raman_active": true, "kinetic_energy": "O 82%"}, {"frequency_cm-1": 354, "symmetry": "Au (∥ b)", "relative_intensity": 8, "raman_active": false, "kinetic_energy": "O 66%, Sc 28%", "motion": "stretches Sc–O"}, {"frequency_cm-1": 355, "symmetry": "Ag", "relative_intensity": null, "raman_active": true, "kinetic_energy": "O 68%, Sc 21%", "motion": "stretches Sc–O"}, {"frequency_cm-1": 361, "symmetry": "Bg", "relative_intensity": null, "raman_active": true, "kinetic_energy": "O 64%, Sc 30%", "motion": "stretches Sc–O"}, {"frequency_cm-1": 366, "symmetry": "Au (∥ b)", "relative_intensity": 38, "raman_active": false, "kinetic_energy": "O 57%, Sc 38%", "motion": "stretches Sc–O"}, {"frequency_cm-1": 373, "symmetry": "Bu (⊥ b)", "relative_intensity": 13, "raman_active": false, "kinetic_energy": "O 61%, Sc 33%", "motion": "stretches Sc–O"}, {"frequency_cm-1": 376, "symmetry": "Ag", "relative_intensity": null, "raman_active": true, "kinetic_energy": "O 65%, Sc 28%", "motion": "stretches Sc–O"}, {"frequency_cm-1": 377, "symmetry": "Bu (⊥ b)", "relative_intensity": 4, "raman_active": false, "kinetic_energy": "O 59%, Sc 36%", "motion": "stretches Sc–O"}, {"frequency_cm-1": 379, "symmetry": "Bg", "relative_intensity": null, "raman_active": true, "kinetic_energy": "O 60%, Sc 31%", "motion": "stretches Sc–O"}, {"frequency_cm-1": 385, "symmetry": "Bg", "relative_intensity": null, "raman_active": true, "kinetic_energy": "O 55%, Sc 38%", "motion": "stretches Sc–O"}, {"frequency_cm-1": 387, "symmetry": "Bu (⊥ b)", "relative_intensity": 36, "raman_active": false, "kinetic_energy": "O 65%, Sc 31%", "motion": "stretches Sc–O"}, {"frequency_cm-1": 389, "symmetry": "Au (∥ b)", "relative_intensity": 0, "raman_active": false, "kinetic_energy": "O 58%, Sc 32%", "motion": "stretches Sc–O"}, {"frequency_cm-1": 417, "symmetry": "Bu (⊥ b)", "relative_intensity": 3, "raman_active": false, "kinetic_energy": "O 67%, Sc 31%", "motion": "stretches Sc–O"}, {"frequency_cm-1": 422, "symmetry": "Ag", "relative_intensity": null, "raman_active": true, "kinetic_energy": "O 72%, Sc 24%", "motion": "stretches Sc–O"}, {"frequency_cm-1": 426, "symmetry": "Au (∥ b)", "relative_intensity": 2, "raman_active": false, "kinetic_energy": "O 62%, Sc 26%", "motion": "stretches Sc–O"}, {"frequency_cm-1": 444, "symmetry": "Ag", "relative_intensity": null, "raman_active": true, "kinetic_energy": "O 70%, Sc 23%", "motion": "stretches Sc–O"}, {"frequency_cm-1": 447, "symmetry": "Bg", "relative_intensity": null, "raman_active": true, "kinetic_energy": "O 70%, Sc 16%", "motion": "stretches Sc–O"}, {"frequency_cm-1": 452, "symmetry": "Au (∥ b)", "relative_intensity": 0, "raman_active": false, "kinetic_energy": "O 77%", "motion": "stretches Sc–O"}, {"frequency_cm-1": 575, "symmetry": "Bu (⊥ b)", "relative_intensity": 0, "raman_active": false, "kinetic_energy": "O 86%", "motion": "bends BO₃ groups"}, {"frequency_cm-1": 577, "symmetry": "Au (∥ b)", "relative_intensity": 0, "raman_active": false, "kinetic_energy": "O 87%", "motion": "bends BO₃ groups"}, {"frequency_cm-1": 583, "symmetry": "Bg", "relative_intensity": null, "raman_active": true, "kinetic_energy": "O 87%", "motion": "bends BO₃ groups"}, {"frequency_cm-1": 594, "symmetry": "Bu (⊥ b)", "relative_intensity": 0, "raman_active": false, "kinetic_energy": "O 87%", "motion": "bends BO₃ groups"}, {"frequency_cm-1": 599, "symmetry": "Ag", "relative_intensity": null, "raman_active": true, "kinetic_energy": "O 87%", "motion": "bends BO₃ groups"}, {"frequency_cm-1": 602, "symmetry": "Bg", "relative_intensity": null, "raman_active": true, "kinetic_energy": "O 87%", "motion": "bends BO₃ groups"}, {"frequency_cm-1": 611, "symmetry": "Ag", "relative_intensity": null, "raman_active": true, "kinetic_energy": "O 86%", "motion": "bends BO₃ groups"}, {"frequency_cm-1": 617, "symmetry": "Au (∥ b)", "relative_intensity": 0, "raman_active": false, "kinetic_energy": "O 91%", "motion": "bends BO₃ groups"}, {"frequency_cm-1": 630, "symmetry": "Bu (⊥ b)", "relative_intensity": 0, "raman_active": false, "kinetic_energy": "O 86%", "motion": "bends BO₃ groups"}, {"frequency_cm-1": 631, "symmetry": "Bg", "relative_intensity": null, "raman_active": true, "kinetic_energy": "O 85%", "motion": "bends BO₃ groups"}, {"frequency_cm-1": 649, "symmetry": "Ag", "relative_intensity": null, "raman_active": true, "kinetic_energy": "O 91%", "motion": "bends BO₃ groups"}, {"frequency_cm-1": 650, "symmetry": "Bg", "relative_intensity": null, "raman_active": true, "kinetic_energy": "O 87%", "motion": "bends BO₃ groups"}, {"frequency_cm-1": 650, "symmetry": "Au (∥ b)", "relative_intensity": 0, "raman_active": false, "kinetic_energy": "O 84%, B 16%", "motion": "bends BO₃ groups"}, {"frequency_cm-1": 656, "symmetry": "Bu (⊥ b)", "relative_intensity": 2, "raman_active": false, "kinetic_energy": "O 84%, B 16%", "motion": "bends BO₃ groups"}, {"frequency_cm-1": 662, "symmetry": "Ag", "relative_intensity": null, "raman_active": true, "kinetic_energy": "O 82%, B 17%", "motion": "bends BO₃ groups"}, {"frequency_cm-1": 663, "symmetry": "Au (∥ b)", "relative_intensity": 0, "raman_active": false, "kinetic_energy": "O 76%, B 20%", "motion": "bends BO₃ groups"}, {"frequency_cm-1": 698, "symmetry": "Bu (⊥ b)", "relative_intensity": 27, "raman_active": false, "kinetic_energy": "B 76%, O 24%", "motion": "bends BO₃ groups"}, {"frequency_cm-1": 719, "symmetry": "Bg", "relative_intensity": null, "raman_active": true, "kinetic_energy": "B 71%, O 28%", "motion": "bends BO₃ groups"}, {"frequency_cm-1": 723, "symmetry": "Ag", "relative_intensity": null, "raman_active": true, "kinetic_energy": "B 70%, O 29%", "motion": "bends BO₃ groups"}, {"frequency_cm-1": 733, "symmetry": "Au (∥ b)", "relative_intensity": 0, "raman_active": false, "kinetic_energy": "B 66%, O 33%", "motion": "bends BO₃ groups"}, {"frequency_cm-1": 736, "symmetry": "Bu (⊥ b)", "relative_intensity": 3, "raman_active": false, "kinetic_energy": "B 72%, O 27%", "motion": "bends BO₃ groups"}, {"frequency_cm-1": 739, "symmetry": "Bg", "relative_intensity": null, "raman_active": true, "kinetic_energy": "B 72%, O 27%", "motion": "bends BO₃ groups"}, {"frequency_cm-1": 741, "symmetry": "Ag", "relative_intensity": null, "raman_active": true, "kinetic_energy": "B 71%, O 29%", "motion": "bends BO₃ groups"}, {"frequency_cm-1": 748, "symmetry": "Au (∥ b)", "relative_intensity": 0, "raman_active": false, "kinetic_energy": "B 65%, O 33%", "motion": "bends BO₃ groups"}, {"frequency_cm-1": 955, "symmetry": "Bu (⊥ b)", "relative_intensity": 0, "raman_active": false, "kinetic_energy": "O 100%", "motion": "stretches B–O symmetrically"}, {"frequency_cm-1": 956, "symmetry": "Au (∥ b)", "relative_intensity": 0, "raman_active": false, "kinetic_energy": "O 100%", "motion": "stretches B–O symmetrically"}, {"frequency_cm-1": 964, "symmetry": "Ag", "relative_intensity": null, "raman_active": true, "kinetic_energy": "O 100%", "motion": "stretches B–O symmetrically"}, {"frequency_cm-1": 969, "symmetry": "Bg", "relative_intensity": null, "raman_active": true, "kinetic_energy": "O 99%", "motion": "stretches B–O symmetrically"}, {"frequency_cm-1": 977, "symmetry": "Bg", "relative_intensity": null, "raman_active": true, "kinetic_energy": "O 99%", "motion": "stretches B–O symmetrically"}, {"frequency_cm-1": 980, "symmetry": "Bu (⊥ b)", "relative_intensity": 0, "raman_active": false, "kinetic_energy": "O 99%", "motion": "stretches B–O symmetrically"}, {"frequency_cm-1": 987, "symmetry": "Au (∥ b)", "relative_intensity": 0, "raman_active": false, "kinetic_energy": "O 99%", "motion": "stretches B–O symmetrically"}, {"frequency_cm-1": 991, "symmetry": "Ag", "relative_intensity": null, "raman_active": true, "kinetic_energy": "O 99%", "motion": "stretches B–O symmetrically"}, {"frequency_cm-1": 1208, "symmetry": "Bu (⊥ b)", "relative_intensity": 4, "raman_active": false, "kinetic_energy": "B 76%, O 23%", "motion": "stretches B–O antisymmetrically"}, {"frequency_cm-1": 1211, "symmetry": "Au (∥ b)", "relative_intensity": 93, "raman_active": false, "kinetic_energy": "B 75%, O 24%", "motion": "stretches B–O antisymmetrically"}, {"frequency_cm-1": 1221, "symmetry": "Bg", "relative_intensity": null, "raman_active": true, "kinetic_energy": "B 73%, O 27%", "motion": "stretches B–O antisymmetrically"}, {"frequency_cm-1": 1226, "symmetry": "Ag", "relative_intensity": null, "raman_active": true, "kinetic_energy": "B 73%, O 27%", "motion": "stretches B–O antisymmetrically"}, {"frequency_cm-1": 1232, "symmetry": "Bu (⊥ b)", "relative_intensity": 100, "raman_active": false, "kinetic_energy": "B 74%, O 26%", "motion": "stretches B–O antisymmetrically"}, {"frequency_cm-1": 1241, "symmetry": "Ag", "relative_intensity": null, "raman_active": true, "kinetic_energy": "B 75%, O 25%", "motion": "stretches B–O antisymmetrically"}, {"frequency_cm-1": 1245, "symmetry": "Au (∥ b)", "relative_intensity": 15, "raman_active": false, "kinetic_energy": "B 74%, O 25%", "motion": "stretches B–O antisymmetrically"}, {"frequency_cm-1": 1247, "symmetry": "Bg", "relative_intensity": null, "raman_active": true, "kinetic_energy": "B 75%, O 25%", "motion": "stretches B–O antisymmetrically"}, {"frequency_cm-1": 1260, "symmetry": "Ag", "relative_intensity": null, "raman_active": true, "kinetic_energy": "B 75%, O 25%", "motion": "stretches B–O antisymmetrically"}, {"frequency_cm-1": 1262, "symmetry": "Bu (⊥ b)", "relative_intensity": 9, "raman_active": false, "kinetic_energy": "B 72%, O 27%", "motion": "stretches B–O antisymmetrically"}, {"frequency_cm-1": 1262, "symmetry": "Bg", "relative_intensity": null, "raman_active": true, "kinetic_energy": "B 73%, O 26%", "motion": "stretches B–O antisymmetrically"}, {"frequency_cm-1": 1267, "symmetry": "Au (∥ b)", "relative_intensity": 20, "raman_active": false, "kinetic_energy": "B 74%, O 25%", "motion": "stretches B–O antisymmetrically"}, {"frequency_cm-1": 1298, "symmetry": "Bu (⊥ b)", "relative_intensity": 29, "raman_active": false, "kinetic_energy": "B 73%, O 26%", "motion": "stretches B–O antisymmetrically"}, {"frequency_cm-1": 1309, "symmetry": "Ag", "relative_intensity": null, "raman_active": true, "kinetic_energy": "B 73%, O 27%", "motion": "stretches B–O antisymmetrically"}, {"frequency_cm-1": 1322, "symmetry": "Bg", "relative_intensity": null, "raman_active": true, "kinetic_energy": "B 71%, O 29%", "motion": "stretches B–O antisymmetrically"}, {"frequency_cm-1": 1355, "symmetry": "Au (∥ b)", "relative_intensity": 17, "raman_active": false, "kinetic_energy": "B 70%, O 30%", "motion": "stretches B–O antisymmetrically"}]}, "ground_state": {"method": "r²SCAN", "program": "dft", "energy_above_hull_meV_per_atom": 0, "magnetic_order": "none"}, "notes_on_the_results": {"notes": ["The second strongest line, at 1211 cm⁻¹, is 93% as strong as the strongest, so a small error could make them change places.", "The Born charges, as means over directions and each element's atoms, are 4.16 for La, 3.93 for Sc, 2.40 for B and −2.13 for O. A line's dipole needn't follow from the mean Born charges, since their principal values run from 0.76 to 3.38 for B and from −3.13 to −1.08 for O."]}, "run_times": {"this_property": ["r²SCAN DFPT Γ-point phonons, permittivity and Born charges with their ground state (40 atoms, 24 k-points, further k-points of its own for the field's response): 1.8 min on 16 vCPUs (AMD EPYC)."]}}